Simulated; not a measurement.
{"material": "amorphous SiO₂/largely crystalline HfO₂ with an oxide layer of 75% Nb and 25% Y", "family": "dipole layers between amorphous silica and largely crystalline hafnia", "design": {"dopant": "Y", "codopant": "Nb", "share": 75}, "added_cations_1e14_per_cm2": {"Nb": 5.44, "Y": 1.81}, "method": "Learned potentials made this structure. NEP89 quenched the two films, and PET-MAD relaxed them, and then, with every mass set to 25 u, melted the middle of the stack at 5000 K, held it at 3200 K for 4.5 ps, cooled it to 1400 K in 9 ps and then to 100 K, and relaxed it. r²SCAN at 500 eV (PAW, Γ point, dipole correction) then relaxed it for up to 12 steps, towards 0.12 eV/Å. Atoms tagged 0 stayed where the potentials put them, and those tagged 2 moved as one body. The undoped stacks' and crystalline oxides' values were calculated beforehand in the DFT code, with the same PAW files. A threshold shift is the vacuum step of a blank, which is the same stack with a layer of HfO₂, less this stack's.", "check_against_measurements": "This method missed its check: for six elements, differences between mean shifts were 0.32 V off, where 0.25 was allowed and predicting no change gives 0.44. That supports a large change's direction, and not its size. The other quantities are unchecked. No measured shift was compared for Nb. Measured with Y alone, in other stacks: −0.14 V for 0.1 nm of its oxide, and −0.22 V for 0.7 nm (Zheng et al., IEEE Transactions on Electron Devices, 2022).", "limits": "There is no silicon channel, gate metal or fixed charge, and the layer was put at the interface by hand. The potentials have no explicit long-range electrostatics. PET-MAD's energies favour large dipoles more than r²SCAN's do, so it probably exaggerates differences between layers. The slab's free faces can set its gap. The melt's height is fixed by an assumed volume for each oxide, which the added thickness mostly repeats.", "note": "This is one small glass. Its step scatters from glass to glass by 0.6 to 1.2 V, depending on the layer, so only the mean of many is a prediction. A state's shares are as the DFT code divides it among the atoms, and another division would give other shares.", "zero_of_the_shifts": "The blank only adds HfO₂ to HfO₂, which should shift nothing, yet its vacuum step lies 0.26 ± 0.05 V from that of the stack with no layer, for an unknown cause. So the zero of these shifts is unsure by about that much, and those from the blank were mostly more negative than the measured ones. This layer's mean shift is negative from the blank and positive from the stack with no layer, so the calculation doesn't show which way it moves a threshold.", "threshold_shift_of_all_cells_V": {"mean": -0.268, "standard_error": 0.062, "cells": 126, "mean_from_the_stack_with_no_layer": 0.007}, "r2SCAN": {"vacuum_step_hafnia_less_silica_eV": -1.75, "slab_gap_eV": 3.552, "highest_filled_state_shares": {"O": 0.95, "Si": 0.03, "Hf": 0.0, "Y": 0.02, "Nb": 0.01}, "lowest_empty_state_shares": {"O": 0.32, "Si": 0.0, "Hf": 0.04, "Y": 0.0, "Nb": 0.64}, "threshold_shift_V": 0.399, "largest_force_left_eV_per_angstrom": 0.043, "dopants": {"Nb": {"effective_coordination_number": 4.72, "oxygen_bond_angstrom": 1.932, "share_of_its_oxygens_on_Si": 0.08, "share_of_its_oxygens_on_Hf": 0.62}, "Y": {"effective_coordination_number": 5.26, "oxygen_bond_angstrom": 2.275, "share_of_its_oxygens_on_Si": 0.33, "share_of_its_oxygens_on_Hf": 0.33}}, "Si_O_Si_bridges": 46, "oxygens_on_one_Si": 4, "O_O_bonds": 0}, "structure_from_the_learned_potentials": {"cell_angstrom": [10.5, 10.5, 30.0], "elements": "O O O O Si O O Si O Si O Si O O O O O Si Si O O Si Si Si O Si O O O Si O O O Si Si O O O Si O Si O O Si O Si O O Si O O O O O Si O O O O O O Si O Si Si O O O Si O O Si O O Hf O O O O O Hf O Hf Hf O O O Hf Hf O Hf Hf O O Hf Hf O O O O O O O O O Hf O O Hf Hf O O O O O O O Hf O O O Hf Hf Hf O Hf Hf O O O Hf O O O Hf O O O Hf O Hf O Hf O O O O O O O Y Nb Y O O O O O Nb O O O Nb Nb O O O Nb O Nb", "tags": "11101010110011101010101001111111010100000111000000000001100111001111000111221212221211212222211111112212122121221211212111211122221221122111212211111111111111111111111111", "positions_angstrom": [[0.082, 7.772, 17.081], [7.774, 8.115, 10.065], [9.555, 2.327, 12.274], [5.884, 2.443, 5.771], [0.325, 2.824, 11.389], [0.564, 1.267, 5.686], [6.902, 1.856, 12.274], [8.22, 1.629, 8.571], [8.892, 5.893, 9.406], [3.296, 5.793, 10.452], [4.979, 0.571, 7.536], [3.121, 4.092, 7.954], [6.765, 8.108, 12.461], [0.48, 8.599, 10.309], [0.788, 7.922, 13.142], [8.508, 2.124, 5.532], [9.176, 9.124, 12.064], [9.2, 8.319, 6.148], [1.649, 8.082, 9.316], [8.0, 7.351, 5.542], [5.548, 0.762, 10.234], [5.835, 0.018, 8.789], [8.137, 7.959, 11.647], [1.862, 1.843, 9.048], [3.276, 1.653, 5.902], [4.367, 7.979, 9.251], [8.337, 1.934, 10.103], [3.615, 4.875, 9.21], [9.567, 6.008, 15.188], [5.524, 8.769, 13.235], [7.886, 4.181, 11.322], [1.94, 6.586, 9.976], [7.012, 6.582, 7.819], [9.054, 5.247, 10.884], [3.934, 6.487, 6.441], [3.054, 8.887, 9.571], [9.583, 1.3, 7.768], [5.411, 6.386, 5.746], [4.66, 1.943, 6.721], [0.157, 7.94, 5.499], [6.974, 6.236, 6.218], [1.206, 10.262, 12.225], [3.082, 2.2, 10.078], [8.122, 2.591, 11.55], [1.915, 0.639, 7.957], [9.534, 1.0, 6.164], [1.792, 3.168, 8.086], [2.84, 7.321, 5.582], [8.152, 7.243, 8.779], [7.395, 0.229, 8.383], [2.162, 9.77, 5.696], [4.149, 7.168, 7.882], [7.429, 4.682, 5.9], [3.195, 5.057, 6.666], [1.643, 8.293, 6.079], [5.274, 10.344, 12.76], [4.501, 6.903, 10.475], [9.048, 9.944, 5.897], [7.467, 2.858, 7.813], [8.871, 6.521, 11.893], [3.313, 4.644, 11.609], [5.519, 1.147, 11.82], [4.41, 3.12, 7.81], [1.981, 0.748, 6.311], [3.141, 2.999, 11.521], [0.569, 1.913, 10.044], [5.6, 8.956, 9.017], [1.7, 2.784, 12.243], [7.337, 3.072, 6.205], [9.196, 7.953, 7.751], [1.437, 8.235, 7.676], [0.294, 8.991, 11.918], [7.54, 0.688, 20.528], [3.941, 0.749, 20.759], [2.248, 0.545, 24.073], [0.495, 6.944, 24.497], [0.448, 5.92, 20.628], [2.251, 9.792, 22.489], [1.458, 5.529, 18.291], [5.749, 9.799, 22.485], [9.247, 0.546, 24.071], [5.748, 7.272, 22.686], [9.25, 10.118, 20.399], [5.748, 0.549, 24.07], [9.264, 6.073, 18.746], [9.535, 8.891, 15.107], [5.748, 2.022, 22.68], [7.443, 2.121, 18.856], [7.499, 8.386, 22.969], [7.499, 4.504, 24.442], [5.748, 5.798, 24.074], [0.5, 3.132, 22.971], [3.999, 4.503, 24.446], [6.61, 5.207, 15.731], [7.495, 7.233, 19.291], [0.423, 1.847, 18.362], [5.974, 8.715, 18.792], [5.419, 3.46, 18.88], [7.381, 10.279, 16.704], [5.547, 6.672, 20.012], [0.498, 4.502, 24.442], [9.249, 7.267, 22.676], [9.349, 3.305, 18.701], [7.501, 6.946, 24.496], [7.497, 8.665, 20.86], [7.499, 3.136, 22.968], [2.248, 7.264, 22.683], [2.216, 8.498, 18.767], [3.997, 8.384, 22.973], [9.322, 4.651, 20.346], [7.498, 9.754, 24.444], [0.497, 9.751, 24.44], [7.493, 3.331, 20.634], [2.248, 2.015, 22.682], [4.034, 8.754, 20.686], [0.549, 8.67, 20.792], [3.996, 6.944, 24.501], [5.941, 4.751, 20.403], [9.249, 2.018, 22.682], [9.22, 8.671, 18.972], [3.943, 3.585, 20.834], [3.954, 2.081, 19.299], [3.998, 3.135, 22.971], [2.04, 4.592, 20.352], [7.142, 3.101, 17.081], [2.262, 9.943, 20.326], [2.248, 5.795, 24.075], [5.748, 4.55, 22.487], [3.997, 1.695, 24.497], [3.999, 9.753, 24.446], [9.351, 9.483, 17.009], [7.497, 1.696, 24.495], [9.246, 9.795, 22.486], [0.432, 3.387, 20.882], [5.794, 10.074, 20.379], [9.249, 4.544, 22.485], [0.498, 1.693, 24.5], [1.904, 8.65, 15.52], [0.468, 7.288, 19.094], [6.896, 5.351, 18.387], [9.248, 5.798, 24.068], [3.15, 0.427, 15.493], [0.499, 8.381, 22.968], [2.25, 4.544, 22.49], [5.669, 0.965, 18.826], [10.446, 4.385, 10.977], [0.565, 0.148, 17.081], [1.672, 5.79, 15.551], [3.115, 6.283, 20.001], [3.811, 3.85, 16.608], [8.636, 4.885, 16.877], [5.617, 4.548, 17.047], [2.63, 9.591, 13.638], [4.35, 2.206, 12.239], [2.166, 3.089, 18.892], [7.71, 5.858, 20.808], [0.658, 3.2, 16.694], [5.908, 8.785, 14.835], [4.093, 7.458, 18.955], [2.666, 0.6, 18.492], [4.212, 8.933, 17.184], [0.547, 0.669, 20.115], [6.219, 8.891, 16.682], [0.205, 7.412, 15.054], [4.076, 8.146, 13.089], [9.039, 0.781, 18.461], [4.548, 6.252, 17.578], [2.545, 9.896, 16.802], [7.576, 7.681, 17.086], [1.996, 4.522, 16.787]]}, "structure_after_r2SCAN": {"cell_angstrom": [10.5, 10.5, 30.0], "elements": "O O O O Si O O Si O Si O Si O O O O O Si Si O O Si Si Si O Si O O O Si O O O Si Si O O O Si O Si O O Si O Si O O Si O O O O O Si O O O O O O Si O Si Si O O O Si O O Si O O Hf O O O O O Hf O Hf Hf O O O Hf Hf O Hf Hf O O Hf Hf O O O O O O O O O Hf O O Hf Hf O O O O O O O Hf O O O Hf Hf Hf O Hf Hf O O O Hf O O O Hf O O O Hf O Hf O Hf O O O O O O O Y Nb Y O O O O O Nb O O O Nb Nb O O O Nb O Nb", "tags": "11101010110011101010101001111111010100000111000000000001100111001111000111221212221211212222211111112212122121221211212111211122221221122111212211111111111111111111111111", "positions_angstrom": [[0.273, 8.267, 16.867], [7.786, 8.144, 10.04], [9.555, 2.35, 12.277], [5.884, 2.443, 5.771], [0.325, 2.844, 11.388], [0.564, 1.267, 5.686], [6.901, 1.889, 12.259], [8.22, 1.629, 8.571], [8.893, 5.9, 9.409], [3.264, 5.828, 10.452], [4.979, 0.571, 7.536], [3.121, 4.092, 7.954], [6.772, 8.164, 12.391], [0.47, 8.72, 10.219], [0.905, 8.132, 12.969], [8.508, 2.124, 5.532], [9.188, 9.208, 11.999], [9.2, 8.319, 6.148], [1.648, 8.125, 9.299], [8.0, 7.351, 5.542], [5.546, 0.843, 10.184], [5.835, 0.018, 8.789], [8.169, 8.014, 11.615], [1.862, 1.843, 9.048], [3.276, 1.653, 5.902], [4.363, 7.986, 9.245], [8.342, 1.962, 10.1], [3.559, 4.884, 9.222], [9.711, 6.464, 14.994], [5.534, 8.83, 13.153], [7.896, 4.216, 11.34], [1.914, 6.643, 9.996], [7.012, 6.582, 7.819], [9.063, 5.282, 10.895], [3.934, 6.487, 6.441], [3.061, 8.912, 9.562], [9.583, 1.3, 7.768], [5.411, 6.386, 5.746], [4.66, 1.943, 6.721], [0.157, 7.94, 5.499], [6.974, 6.236, 6.218], [1.19, 10.473, 12.065], [3.072, 2.213, 10.088], [8.131, 2.624, 11.543], [1.915, 0.639, 7.957], [9.534, 1.0, 6.164], [1.792, 3.168, 8.086], [2.84, 7.321, 5.582], [8.152, 7.243, 8.779], [7.395, 0.229, 8.383], [2.162, 9.77, 5.696], [4.149, 7.168, 7.882], [7.429, 4.682, 5.9], [3.195, 5.057, 6.666], [1.643, 8.293, 6.079], [5.201, 10.391, 12.625], [4.486, 6.914, 10.469], [9.048, 9.944, 5.897], [7.467, 2.858, 7.813], [8.895, 6.576, 11.88], [3.285, 4.689, 11.617], [5.519, 1.225, 11.758], [4.41, 3.12, 7.81], [1.981, 0.748, 6.311], [3.126, 3.05, 11.511], [0.566, 1.948, 10.037], [5.597, 8.966, 9.046], [1.698, 2.819, 12.251], [7.337, 3.072, 6.205], [9.196, 7.953, 7.751], [1.437, 8.235, 7.676], [0.309, 9.172, 11.8], [7.743, 1.252, 20.271], [4.126, 1.32, 20.486], [2.446, 1.125, 23.809], [0.694, 7.524, 24.233], [0.638, 6.472, 20.39], [2.45, 10.372, 22.224], [1.627, 6.043, 18.042], [5.947, 10.379, 22.221], [9.446, 1.126, 23.807], [5.947, 7.852, 22.422], [9.45, 10.674, 20.134], [5.946, 1.129, 23.805], [9.456, 6.609, 18.512], [9.777, 9.367, 14.865], [5.946, 2.602, 22.415], [7.657, 2.663, 18.595], [7.698, 8.966, 22.705], [7.697, 5.083, 24.178], [5.946, 6.378, 23.81], [0.698, 3.711, 22.707], [4.198, 5.083, 24.181], [6.803, 5.736, 15.472], [7.704, 7.782, 19.056], [0.615, 2.361, 18.073], [6.188, 9.276, 18.55], [5.581, 4.037, 18.597], [7.57, 10.804, 16.363], [5.722, 7.235, 19.772], [0.697, 5.081, 24.178], [9.447, 7.847, 22.412], [9.539, 3.836, 18.452], [7.7, 7.526, 24.232], [7.694, 9.237, 20.605], [7.698, 3.716, 22.704], [2.447, 7.844, 22.418], [2.397, 9.072, 18.501], [4.196, 8.964, 22.708], [9.514, 5.206, 20.091], [7.697, 10.334, 24.18], [0.695, 10.331, 24.175], [7.672, 3.893, 20.362], [2.447, 2.594, 22.417], [4.232, 9.327, 20.416], [0.758, 9.24, 20.543], [4.195, 7.524, 24.237], [6.124, 5.309, 20.128], [9.448, 2.597, 22.417], [9.435, 9.207, 18.741], [4.137, 4.152, 20.565], [4.145, 2.639, 19.02], [4.196, 3.715, 22.706], [2.232, 5.148, 20.084], [7.322, 3.639, 16.839], [2.452, 10.512, 20.056], [2.446, 6.375, 23.81], [5.946, 5.13, 22.223], [4.196, 2.274, 24.233], [4.198, 10.333, 24.182], [9.527, 9.972, 16.729], [7.696, 2.276, 24.23], [9.444, 10.375, 22.222], [0.638, 3.946, 20.616], [5.993, 10.646, 20.123], [9.448, 5.124, 22.22], [0.697, 2.273, 24.236], [2.087, 9.126, 15.294], [0.678, 7.83, 18.858], [7.072, 5.912, 18.14], [9.446, 6.377, 23.804], [3.318, 0.891, 15.157], [0.698, 8.961, 22.704], [2.449, 5.123, 22.225], [5.87, 1.526, 18.572], [10.449, 4.409, 10.99], [0.749, 0.652, 16.813], [1.842, 6.28, 15.332], [3.25, 6.876, 19.721], [4.004, 4.403, 16.337], [8.81, 5.368, 16.661], [5.796, 5.108, 16.78], [2.796, 9.947, 13.359], [4.348, 2.264, 12.219], [2.362, 3.653, 18.604], [7.895, 6.413, 20.561], [0.842, 3.696, 16.431], [6.023, 9.041, 14.696], [4.289, 8.03, 18.7], [2.838, 1.172, 18.204], [4.398, 9.512, 16.987], [0.741, 1.229, 19.85], [6.412, 9.42, 16.474], [0.394, 7.82, 14.872], [4.076, 8.232, 13.087], [9.226, 1.309, 18.185], [4.749, 6.828, 17.326], [2.712, 10.427, 16.517], [7.813, 8.249, 16.878], [2.179, 5.01, 16.562]]}, "run_times": ["melt and quench of 2 cells with the learned potential PET-MAD, 64 runs (170 atoms): 3,307 to 7,091 s each on 4 vCPUs (AMD EPYC, Intel Xeon).", "r²SCAN relaxation, 127 runs (170 atoms): 112 to 1,051 s each on 16 vCPUs (AMD EPYC, Intel Xeon).", "HSE06 single point, 4 runs (170 atoms): 429 to 949 s each on 16 vCPUs (AMD EPYC, Intel Xeon)."]}